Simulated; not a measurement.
{"step": "Al(CH3)2* → Al(CH3)* + CH3*", "face": "NiAl(100)", "about": "Part of a network of reactions for the thermal atomic layer deposition of NiAl on itself. The slab was cut from the crystal at rev-vdW-DF2's lattice (a = 2.881 Å), and is 8.6 Å thick, with its lowest 57% of atoms held and Al outermost. In rev-vdW-DF2 its surface energy is 26% above that of the lowest face that was tried, (110), at chemical potentials midway between those of the film's equilibria with its two neighbouring solids. In rev-vdW-DF2's tests of this slab with Cl, CO and an adatom, a finer k-mesh than the energies' moved an energy of adsorption by up to 0.02 eV (1.4%), a wider cell (where the site was the same) by 0.007 eV (0.4%), and more held layers by 0.03 eV (1.9%), where the percentages are of those energies' mean size.", "method": "Plane-wave PAW DFT in our DFT code. rev-vdW-DF2 made the structures and vibrations, from starts that learned potentials proposed, and r²SCAN+rVV10, optB88-vdW and RPBE are single points on those structures. optB88-vdW is close kin to rev-vdW-DF2, so their agreement shows little, and RPBE has no dispersion, so it binds large fragments too weakly. A star marks what is adsorbed. Each fragment is alone in its cell on a clean face, where a film that grows is crowded and rough. Energies are electronic, with no zero-point energy unless they say so. The slab is Al48Ni36, with its lowest 48 atoms held, in a cell of 1.00 nm² by 27.5 Å, with a dipole correction. Its k-mesh is 2×2 shifted for structures and 3×3 shifted for energies, which are extrapolated from a Gaussian smearing of 0.2 eV. Each energy had a search for lower electronic states. rev-vdW-DF2's also tested for a magnet, and the other methods have spin only where it found one. Wavenumbers are with the slab held still, so by the reduced mass the stretch of a bond to one of its atoms is too low, by up to about half where that atom is much the lighter. Reactants and products are each at their lowest found, and apart, from runs that aren't among those timed here. Atoms count as bonded within 1.22 times the sum of their covalent radii plus 0.1 Å, and hollows of different stacking aren't told apart.", "search": "The learned potential PET-MAD began 36 scans and 80 guesses with the bonds half made, and refined the lowest, which it also tried at 24 other places. Another learned potential climbed from 32 copies of the lowest tops. DFT tried 2 of the lowest paths, and a lower one may exist. Moves between sites and conformers are taken to be faster than the step. One calculator jumped between all these structures, which is the likely cause of any warning on its trajectory's energy.", "known_errors": ["Against 15 barriers of small molecules on Ru, Rh, Ir and NiAl, derived from measurements (three are those of functionals that match molecular beams, one of them RPBE), the mean absolute error was 0.41 eV (46% of the mean size) in rev-vdW-DF2, 0.50 (55%) in r²SCAN+rVV10, 0.35 (39%) in optB88-vdW and 0.16 (18%) in RPBE. On average rev-vdW-DF2 put the 7 from the gas 0.56 eV (77%) too low, the 5 splittings on the surface 0.29 eV (31%) too low and the 3 recombinations 0.28 eV (22%) too high. In rev-vdW-DF2, 29 differences between them of over 0.2 eV (0.87 on average) were 58% off, and 86% had the right sign. So rev-vdW-DF2 missed our pass mark (0.2 eV and 25%, with differences under 50% off and 85% right in sign). RPBE met it. Trends between faces are barely tested. No measured case had a halogen, a precursor or a large ligand, or was on Mo or a silicide.", "In all 26 whole reactions that were checked against tabulated enthalpies (of metal halides, carbonyls and RuO₄), all four methods put the way from the gaseous precursor to the film too far uphill, by a mean 1.6 to 1.9 eV a molecule (47% to 57% of the mean size). Their spread doesn't show this error, and how it's shared among the steps is unknown.", "A random 162 steps were searched again on PET-MAD alone, about three times as hard and from another seed. In rev-vdW-DF2 its top was over 0.1 eV lower (about 14% of a typical barrier) in 24, and that much higher in 11. Only 10 of the lower ones were converged saddles that lead to the products, and those were at most 0.5 eV lower.", "As a test of the program alone, VASP made r²SCAN+rVV10 single points on the same structures for 1099 steps of smaller fragments without spin. Its barriers differed from our DFT code's by a mean 0.004 eV (0.6% of their mean size), and by at most 0.03."], "outcome": "The top is a saddle that was converged on DFT's forces, with a negative curvature along its mode. DFT relaxations from its two sides gave the structures before and after it. Those could stop at 0.05 eV/Å, so either may be a shelf and no true minimum.", "top_above_the_reactants_eV": {"rev-vdW-DF2": 0.06, "r²SCAN+rVV10": 0.16, "optB88-vdW": 0.01, "RPBE": 0.07, "range": "0.15 eV, of values near zero (0.15 eV without RPBE)"}, "reaction_energy_eV": {"rev-vdW-DF2": -0.82, "r²SCAN+rVV10": -0.79, "optB88-vdW": -0.89, "RPBE": -0.97, "range": "0.18 eV, 21% of their mean size (0.10 eV without RPBE)", "signs": "agree"}, "rates": {"about": "By transition-state theory, at kT/h over the highest in free energy of the top and the two sides, with no tunnelling, diffusion or count of equivalent paths. Where two fragments meet, a constant is per site, and is to be multiplied by both coverages. The adsorbate's atoms vibrate harmonically on a rigid slab, with imaginary modes and those under 50 cm⁻¹ raised to that, which understates the entropy of what is loosely bound.", "°C": [200, 300, 400], "forward": {"rev-vdW-DF2_zero_point_change_to_the_top_eV": 0.0, "rev-vdW-DF2_prefactor_over_the_top_at_300_°C_per_s": "2.9e+12", "log10_rate_constant_per_s": {"rev-vdW-DF2": [11.9, 12.0, 12.1], "r²SCAN+rVV10": [10.8, 11.1, 11.3], "optB88-vdW": [12.4, 12.4, 12.4], "RPBE": [11.7, 11.9, 12.0], "range": [1.6, 1.3, 1.1], "range_without_RPBE": [1.6, 1.3, 1.1]}}, "backward": {"rev-vdW-DF2_zero_point_change_to_the_top_eV": 0.0, "rev-vdW-DF2_prefactor_over_the_top_at_300_°C_per_s": "4.7e+11", "log10_rate_constant_per_s": {"rev-vdW-DF2": [2.4, 4.0, 5.1], "r²SCAN+rVV10": [1.7, 3.4, 4.7], "optB88-vdW": [2.2, 3.8, 5.0], "RPBE": [0.7, 2.6, 3.9], "range": [1.7, 1.4, 1.2], "range_without_RPBE": [0.7, 0.6, 0.4]}}}, "in_rev-vdW-DF2": {"apart": {"Al(CH3)2*": "Al to 4 Al; C to 1 Al", "Al(CH3)*": "Al to 4 Al", "CH3*": "C to 1 Al"}, "along_the_path": {"before": {"eV_against_the_top_on_the_structures_mesh": -0.07, "parting_Al1–C2_Å": 2.29, "bonded": "Al to 4 Al; C to 1 Al"}, "top": {"eV_against_the_top_on_the_structures_mesh": 0.0, "parting_Al1–C2_Å": 2.98, "bonded": "Al to 2 Al; C to 1 Al"}, "after": {"eV_against_the_top_on_the_structures_mesh": -0.79, "parting_Al1–C2_Å": 4.51, "bonded": "Al to 4 Al; C to 1 Al"}}, "at_the_top": {"bonds_to_the_slab_Å": {"Al1–Al(s)": [2.58, 2.58], "C2–Al(s)": [2.03]}, "own_bonds_Å": {"C2–H3": 1.1, "C2–H4": 1.1, "C2–H5": 1.11, "Al1–C6": 1.97, "C6–H7": 1.1, "C6–H8": 1.1, "C6–H9": 1.1}, "bader_charge_e": "not given, as its basins were doubtful", "work_function_eV": {"clean": 4.22, "with_it": 4.21}, "largest_move_of_a_slab_atom_Å": 0.21, "wavenumbers_cm-1": "32i 72 89 97 113 156 163 173 210 441 577 609 630 634 641 1162 1164 1380 1393 1396 1398 2891 2932 2956 2994 3007 3025", "structure_Å": "Al1 0.00 0.00 2.08; C2 -2.72 -1.19 2.21; H3 -2.90 -0.22 2.70; H4 -1.95 -1.74 2.77; H5 -3.65 -1.78 2.32; C6 0.04 -0.20 4.04; H7 0.86 0.43 4.44; H8 0.25 -1.24 4.34; H9 -0.90 0.12 4.51; Al(s) 1.55 -0.31 0.04; Al(s) -0.89 1.37 0.08; Al(s) -2.45 -1.03 0.20"}}, "run_times": ["a search for a fragment's poses with the learned potential PET-MAD (93 atoms): 665 s on 16 vCPUs (Intel Xeon).", "a search for a step's saddles with the learned potential PET-MAD (93 atoms): 2,389 s on 16 vCPUs (Intel Xeon).", "rev-vdW-DF2 search for a saddle and its ends in our DFT code, with the learned potential PET-MAD choosing the steps (93 atoms): 908 s on 16 vCPUs (AMD EPYC).", "rev-vdW-DF2 relaxation of a slab in our DFT code (84 atoms): 53 s on 16 vCPUs (Intel Xeon).", "rev-vdW-DF2 single point on a slab in our DFT code, with a search for lower electronic states, 3 runs (84 to 93 atoms): 37 to 575 s each on 16 vCPUs (AMD EPYC, Intel Xeon).", "r²SCAN+rVV10 single point on a slab in our DFT code, with a search for lower electronic states, 2 runs (84 to 93 atoms): 130 to 140 s each on 16 vCPUs (AMD EPYC).", "optB88-vdW single point on a slab in our DFT code, with a search for lower electronic states, 2 runs (84 to 93 atoms): 60 to 73 s each on 16 vCPUs (Intel Xeon).", "RPBE single point on a slab in our DFT code, with a search for lower electronic states, 2 runs (84 to 93 atoms): 44 to 138 s each on 16 vCPUs (Intel Xeon).", "searches for saddles and their ends with a learned potential, and not DFT (93 atoms): 14 s on one shared H100.", "rev-vdW-DF2 force constants of an adsorbate by finite differences in our DFT code, 2 runs (93 atoms): 803 to 3,088 s each on 16 vCPUs (Intel Xeon)."]}